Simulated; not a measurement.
{"formula": "Pd3Ag2Au3", "space_group": "Immm", "property": "Mössbauer parameters", "of": {"nucleus": "197Au"}, "method": {"name": "r²SCAN", "program": "dft", "known_error": "Those of linear gold(I) were 11 to 38% too small, and those of square-planar gold(III) up to 1.9 mm/s off, most of all where the measured one is near zero."}, "notes": ["Spin–orbit coupling is left out, which can move the gradients at and beside Au. In our tests it moved some heavy elements' by next to nothing, and Bi's in Bi₂Se₃ by over half."], "structure": {"cell": {"a": 3.954, "b": 4.076, "c": 16.272}, "sites": [["Pd", "2a", 0, 0, 0], ["Pd", "4j", 0.5, 0, 0.3759], ["Ag", "4i", 0, 0, 0.2505], ["Au", "2c", 0.5, 0.5, 0], ["Au", "4j", 0.5, 0, 0.1244]], "relaxed_in": "r²SCAN", "starting_structure": "a calculated one from the Open Quantum Materials Database"}, "values": {"sites": {"Au1": {"isomer_shift_mm_per_s": null, "quadrupole_splitting_mm_per_s": 0.13, "Vzz_1e21_V_per_m2": 1.17, "asymmetry": 0.58, "Vzz_axis": "along b"}, "Au2": {"isomer_shift_mm_per_s": null, "quadrupole_splitting_mm_per_s": 0.43, "Vzz_1e21_V_per_m2": 4.06, "asymmetry": 0.09, "Vzz_axis": "along c"}}}, "ground_state": {"method": "r²SCAN", "program": "dft", "energy_above_hull_meV_per_atom": 0, "magnetic_order": "none"}, "notes_on_the_results": {"notes": ["The parameters are for atoms at rest. Velocities are for the γ ray of 77.3 keV. The splitting has the sign of eQVzz, for the ground level's tabulated quadrupole moment Q of +547 mb (Stone, IAEA, INDC(NDS)-0833, 2021). A site's number counts its element's sites in the structure's order.", "At Au1 the isomer shift comes out as +0.45 mm/s.", "At Au2 the isomer shift comes out as +0.75 mm/s.", "By Löwdin's projections in the DFT code, Au1's d orbitals hold 9.74 electrons, and dxy + dx²−y² − (dxz + dyz)/2 − dz² is 0.00, with z along the axis of Vzz; Au2's d orbitals hold 9.77 electrons, and dxy + dx²−y² − (dxz + dyz)/2 − dz² is +0.01, with z along the axis of Vzz. These counts move charge from anions to cations, so they compare only between sites with like neighbours, and to about 0.03 electron. A positive imbalance makes Vzz more positive, but uneven p orbitals, which aren't counted, often outweigh it.", "The isomer shift is against a source in Pt, from the density at the nucleus by a straight line that is fitted to the measured shifts of 12 sites. It misses those by nearly a fifth of their range, so the shift isn't given as a value."]}, "run_times": {"this_property": ["r²SCAN single point with electric field gradients (8 atoms, 3,087 k-points): 1.9 min on 4 vCPUs (Intel Xeon).", "r²SCAN single point with electric field gradients on a coarser k-mesh as a check (8 atoms, 1,600 k-points): 2.0 min on 4 vCPUs (Intel Xeon).", "r²SCAN single point (8 atoms, 675 k-points): 37 s on 4 vCPUs (AMD EPYC).", "Together these used 18 vCPU-minutes."]}}